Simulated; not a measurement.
{"formula": "BaSi2B2O8", "space_group": "Pnma", "property": "electric field gradients and quadrupole couplings", "method": {"name": "r²SCAN", "program": "dft", "known_error": "In our tests on 74 crystals, 83 quadrupole couplings of various elements lay typically 10% from the measured ones, and within 25% four times in five, though small ones can be far off."}, "notes": ["The gradients are for atoms at rest. Vzz is the tensor's principal value of largest size. A coupling is the size of eQVzz/h, for the isotope's tabulated quadrupole moment Q (Stone, IAEA, INDC(NDS)-0833, 2021). A site's number counts its element's sites in the structure's order.", "The remaining notes are on the crystal's structure and ground state.", "The gap in r²SCAN is typically 20 to 30% too narrow, by our tests."], "structure": {"cell": {"a": 8.162, "b": 8.205, "c": 9.065}, "sites": [["Ba", "4c", 0.1118, 0.25, 0.0825], ["Si", "8d", 0.0739, 0.0668, 0.6891], ["B", "8d", 0.2278, 0.0868, 0.4106], ["O", "4c", 0.2887, 0.25, 0.3782], ["O", "4c", 0.4973, 0.25, 0.8113], ["O", "8d", 0.0692, 0.0649, 0.3387], ["O", "8d", 0.1475, 0.0305, 0.8524], ["O", "8d", 0.2199, 0.0487, 0.5692]], "relaxed_in": "r²SCAN", "starting_structure": "a measured one from the Crystallography Open Database"}, "values": {"sites": {"Ba": {"Vzz_1e21_V_per_m2": 10.4, "asymmetry": 0.05, "isotope": "137Ba", "quadrupole_coupling_size_MHz": 59.6, "highest_NQR_line_MHz": 29.8}, "Si": {"Vzz_1e21_V_per_m2": 0.83, "asymmetry": 0.74}, "B": {"Vzz_1e21_V_per_m2": -0.34, "asymmetry": 0.62, "Vzz_axis": "towards a neighbouring O", "isotope": "11B", "quadrupole_coupling_size_MHz": 0.336, "highest_NQR_line_MHz": 0.179}, "O1": {"Vzz_1e21_V_per_m2": 9.9, "asymmetry": 0.37, "isotope": "17O", "quadrupole_coupling_size_MHz": 6.13, "highest_NQR_line_MHz": 1.79}, "O2": {"Vzz_1e21_V_per_m2": 7.91, "asymmetry": 0.24, "isotope": "17O", "quadrupole_coupling_size_MHz": 4.89, "highest_NQR_line_MHz": 1.45}, "O3": {"Vzz_1e21_V_per_m2": 9.64, "asymmetry": 0.24, "isotope": "17O", "quadrupole_coupling_size_MHz": 5.97, "highest_NQR_line_MHz": 1.77}, "O4": {"Vzz_1e21_V_per_m2": 8.85, "asymmetry": 0.4, "isotope": "17O", "quadrupole_coupling_size_MHz": 5.48, "highest_NQR_line_MHz": 1.6}, "O5": {"Vzz_1e21_V_per_m2": 8.87, "asymmetry": 0.42, "isotope": "17O", "quadrupole_coupling_size_MHz": 5.49, "highest_NQR_line_MHz": 1.59}}}, "ground_state": {"method": "r²SCAN", "program": "dft", "energy_above_hull_meV_per_atom": 0, "magnetic_order": "none"}, "notes_on_the_results": {"notes": ["By Löwdin's projections, B's p orbital along the axis of Vzz holds 0.60 electrons, and the two across it 0.58 each on average. These counts move charge from anions to cations, so they compare only between sites with like neighbours, and to about 0.03 electron. In our tests an imbalance of under 0.2 electron followed the gradient poorly."]}, "run_times": {"this_property": ["r²SCAN single point with electric field gradients (52 atoms, 72 k-points): 15 s on 16 vCPUs (AMD EPYC).", "r²SCAN single point (52 atoms, 72 k-points): 28 s on 16 vCPUs (AMD EPYC).", "Together these used 11 vCPU-minutes."]}}